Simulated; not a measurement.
{"formula": "MnN", "space_group": "Pmmn", "property": "magnetic ground state among collinear orders", "method": {"name": "r²SCAN", "program": "dft", "known_error": "On metals of V to Ni other than oxides and halides in our tests, it told rightly whether a magnet has a net moment or is an antiferromagnet in 82 of 96, made strong magnets' net moments 14% too large on average, and gave moments to 13 of 22 that have no magnetic order. Its competing phases and elements may have used one too. Put on one zero, their energies agreed within 0.13 meV per atom in nine of ten, but about one magnetic run in fifty ended in another state."}, "notes": ["The moments are spins alone, and a site's is that within a sphere whose radius is about 0.4 of its atom's shortest bond.", "A label such as Mn1 counts that element's sites, in the structure's order.", "r²SCAN can give a metal moments that are too large, or that the real one lacks, and can choose the wrong order.", "r²SCAN's large moments on Mn made several metals' volumes over 5% too large in our tests."], "caution": "Some of these results are doubtful; see the notes after them.", "values": {"magnetic_order": "antiferromagnetic", "kind_of_order_is_decided_in_this_method": true, "net_moment_μB_per_formula_unit": 0.0, "site_moments_μB": {"Mn1": [3.36, -3.36], "Mn2": [2.48, -2.48], "N1": [0.05, -0.05]}, "list_of_orders": [{"order": "the ground state's order (spins opposed in all of the Mn2–Mn2 pairs at 2.63 Å, all of the Mn1–Mn2 pairs at 3.00 Å, all at 3.14 Å and none at 3.82 Å)", "energy_meV_per_magnetic_atom": -296}, {"order": "spins opposed in all of the Mn2–Mn2 pairs at 2.63 Å, all of the Mn1–Mn2 pairs at 3.00 Å, none at 3.14 Å and none at 3.82 Å", "energy_meV_per_magnetic_atom": -276}, {"order": "spins opposed in none of the Mn2–Mn2 pairs at 2.63 Å, all of the Mn1–Mn2 pairs at 3.00 Å, all at 3.14 Å and all at 3.82 Å", "energy_meV_per_magnetic_atom": -193}, {"order": "parallel spins", "energy_meV_per_magnetic_atom": 0}]}, "structure": {"origin_choice": 2, "cell": {"a": 3.477, "b": 9.763, "c": 4.124}, "sites": [["Mn", "2a", 0.25, 0.25, 0.0559], ["Mn", "4e", 0.25, 0.6, 0.4684], ["N", "2b", 0.25, 0.75, 0.1924], ["N", "4e", 0.25, 0.0878, 0.3491]], "relaxed_in": "r²SCAN", "starting_structure": "a calculated one from the Alexandria database"}, "ground_state": {"method": "r²SCAN", "program": "dft", "energy_above_hull_meV_per_atom": 174}, "notes_on_the_results": {"notes": ["By their coarse meshes of k-points, the list's energies can be several meV off.", "The crystal lies 174 meV per atom above another structure of this formula, one from the Materials Project in space group Fm-3m.", "Spins are opposed in all of the Mn2–Mn2 pairs at 2.63 Å and in none at 2.93 Å. The spins form alternating (100) layers, 1.7 Å apart. The pairs that N bridges at over 140° are Mn–N–Mn at 3.82 Å (158°), all parallel.", "This is the lowest state found from 45 collinear starts. The list's distances and energies, per Mn, are from rougher runs with fewer k-points, on one structure close to the final one. With the two compared states relaxed and with the full k-points, this state lies 237 meV per Mn below parallel spins. The list leaves out further states, from −189 up."]}}